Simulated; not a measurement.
{"formula": "MgTaB4", "space_group": "Immm", "property": "optical response and colour of a metal", "method": {"name": "r²SCAN", "program": "dft", "known_error": "In our tests on 21 metals, its reflectance near 633 nm missed the measured one by 4 percentage points in the median, but by 19 to 28 in copper, TiN and AuAl₂, and in an earlier test by 38 in VN."}, "notes": ["The spectrum is that of independent particles, without local fields or spin–orbit coupling. The free electrons' damping isn't calculated, but taken as 0.1 eV. The transitions between bands are smeared by 0.1 eV, and their lifetimes, which would smooth peaks and dips, are left out.", "A reflectance is a flat surface's at normal incidence, and the colour is that of its mirror reflection in daylight. They and ε are means over polarisations. The film is free-standing and has that mean ε, and the sunlight is AM1.5G. The sphere is far smaller than the wavelength, and a value for a range is a mean over photon energy.", "The lowest plasmon is taken as the first energy at which ε₁ rises through zero with an ε₂ under 2, or under 5 if that zero is sharp. The strongest peak of energy loss can lie far higher. Over 8 eV ε₁ often grazes zero, so the plasmon can be many eV wide, and another zero could have counted. Its energy hasn't been tested against measurement."], "structure": {"cell": {"a": 3.052, "b": 5.306, "c": 6.788}, "sites": [["Mg", "2a", 0, 0, 0], ["Ta", "2c", 0.5, 0.5, 0], ["B", "8l", 0, 0.3346, 0.2511]], "relaxed_in": "r²SCAN", "starting_structure": "a calculated one from the Open Quantum Materials Database"}, "values": {"unscreened_plasma_energy_of_free_electrons_eV": 5.53, "least_unscreened_plasma_energy_over_polarisations_eV": 4.12, "polarisation_of_plasmon_and_onset": "along b", "lowest_plasmon_eV": 22.48, "interband_onset_eV": null, "reflectance_percent": {"450 nm": 45, "550 nm": 48, "633 nm": 52, "650 nm": 53}, "permittivity_at_633_nm": {"ε1": 0.13, "ε2": 17}, "interband_ε2": {"0.5 eV": 5.1, "0.75 eV": 5.6, "1 eV": 8.8, "1.25 eV": 13, "1.5 eV": 17, "2 eV": 16, "3 eV": 12, "5 eV": 8.3}, "colour_CIELAB": {"L*": 75, "a*": 1, "b*": 4, "C*": 4}, "sunlight_absorbed_by_an_opaque_piece_percent": 47, "daylight_through_a_10_nm_film_percent": 29, "width_of_hyperbolic_range_eV": 0.0, "absorption_of_a_small_sphere_in_water_um2_per_um3": {"400 to 700 nm": 17, "700 to 1350 nm": 6.6}, "mean_interband_ε2_from_800_to_2500_nm": 9.9}, "ground_state": {"method": "r²SCAN", "program": "dft", "energy_above_hull_meV_per_atom": 37, "magnetic_order": "none"}, "notes_on_the_results": {"notes": ["The free electrons' plasma energy is 5.53 eV (4.1 along a, 6.3 along b and 5.9 along c). The plasmon is given for light polarised along b, where the crystal conducts best. That polarisation's ε₁ first rises through zero at 1.35 eV, but with an ε₂ of 15 that is too damped to count as a plasmon. The lowest zero that is sharp, or has little loss, is the plasmon at 22.48 eV.", "Up to 8 eV, the mean ε₂ of the transitions between bands has local peaks of 22 at 1.7 eV and 9.2 at 6.4 eV. For light polarised along b, the ε₂ of the transitions between bands is already over 1 at 0.3 eV, the lowest energy that is looked at, so no onset is given. A clear window, in which it stays under 1 just above the plasmon, is looked for only where the plasmon lies under 5 eV.", "At 633 nm, by axis, ε is 3.3 + 15i along a, −5.6 + 19i along b and 2.7 + 19i along c. Depending on the polarisation, it reflects 45% along a, 59% along b and 51% along c, a contrast of 14 points.", "The absorption of a small sphere of it in water has no strong, clear peak between 0.5 and 5 eV, but rises to 45 μm² per μm³ by 5 eV. The sphere's plasmon needs ε₁ near −3.5 and a small ε₂.", "From 1.76 eV to 2.93 eV, ε₁ is negative for one polarisation and positive for another, and that is the widest of several such stretches. But to count as hyperbolic it has to be larger in size than ε₂ in both, and no such range is 0.05 eV wide. Within that stretch it comes nearest at 2.12 eV, where ε is 5.8 + 13i along a, −5.2 + 15i along b and 3.8 + 18i along c."]}, "run_times": {"this_property": ["r²SCAN single point with independent-particle optics (6 atoms, 1,152 k-points, 43 bands, k·p interpolation between the k-points): 34 s on 4 vCPUs (AMD EPYC)."]}}